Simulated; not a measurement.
{"formula": "RhBi2", "space_group": "P2_1/c", "property": "surface energy and work function", "of": {"face": "(0 1 0)", "termination": "Bi, with Rh at 0.97 Å beneath it as cut"}, "method": {"name": "r²SCAN on a slab", "program": "dft", "known_error": "In our r²SCAN tests, work functions were 0.2 eV too low on average and up to 0.7 (37 faces of 16 crystals), and five elements' mean surface energies within 21% of measurement; compounds' are untested."}, "notes": ["The surface stress is rough: in our test on one face of a metal, it went from 0.8 to 1.9 N/m with the mesh and the thickness.", "The cut breaks 9.2 Rh–Bi (2.71 to 2.76 Å) bonds per nm², for the two new faces together.", "The slab is bare and stoichiometric. A learned potential (PET-OMat) chose its cut and starting positions, from which r²SCAN relaxed it. A reconstruction may have been missed, and no other thickness was tried.", "The values leave out spin–orbit coupling."], "structure": {"cell": {"a": 6.95, "b": 6.859, "c": 7.005, "beta": 117.03}, "sites": [["Rh", "4e", 0.2289, -0.0009, 0.2148], ["Bi", "4e", 0.1532, 0.1419, 0.8294], ["Bi", "4e", 0.3532, 0.6406, 0.1284]], "relaxed_in": "r²SCAN", "starting_structure": "a measured one from the Crystallography Open Database", "slab": {"atoms": 24, "thickness_A": 13.7, "surface_cell": {"a": 6.95, "b": 7.01, "gamma": 117.0}}}, "values": {"surface_energy_J_per_m2": 0.78, "work_function_eV": 4.3, "tensile_surface_stress_averaged_over_directions_N_per_m": 0.1, "outer_atoms_move_out_from_slab_middle_A": {"Bi": 0.01}}, "ground_state": {"method": "r²SCAN", "program": "dft", "energy_above_hull_meV_per_atom": 0, "magnetic_order": "none"}, "notes_on_the_results": {"notes": ["The remaining notes are on the crystal's structure and ground state.", "Spin–orbit coupling takes the ground state's density of states at the Fermi level from 0.17 to 0.11 per eV per atom."]}, "run_times": {"this_property": ["The learned potential PET-OMat, first guess at the structure, which DFT may not use (12 atoms): 10 s on 4 vCPUs (Intel Xeon).", "The learned potential PET-OMat, screening and relaxations of candidate slabs, 3 runs (at most 112 atoms): from 34 s (1 face) to 6.2 min (14 faces) on 16 vCPUs, summing to 7.7 min.", "r²SCAN relaxation in a fixed cell, 3 runs (24 atoms, 36 k-points, cell with vacuum): from 44 s (6 steps) to 58 s (5 steps) on 16 vCPUs (AMD EPYC), summing to 2.5 min.", "r²SCAN single point, 6 runs: from 25 s (12 atoms, 704 k-points) to 48 s (24 atoms, 64 k-points, cell with vacuum) on 16 vCPUs (AMD EPYC), summing to 3.2 min.", "Together these used 3.6 vCPU-hours.", "These runs were for 3 cuts of its faces together."]}}